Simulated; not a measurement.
{"formula": "Li5NbO5", "space_group": "C2/c", "property": "dielectric response", "method": {"name": "r²SCAN perturbation theory, at 0 K", "program": "dft", "known_error": "In our tests against measurements, in r²SCAN, electronic permittivities under 5, in transition metals' compounds, were typically 10% off (4 crystals), and static ones under 20 were 4% off (85, mostly measured at room temperature)."}, "notes": ["The indices and the reflectance, at normal incidence, hold well below the gap and above the vibrations, and the polarisability is by Clausius and Mossotti's relation. A single permittivity is a mean over directions, and the single index and the reflectance follow from the mean electronic permittivity. The principal indices are listed lowest first, and the birefringence is their spread.", "Tensors have x along a and y in the plane of a and b, and a Born tensor is that of the atom at its site's listed position, with a row for each direction of the field. An element's sites are numbered in the structure's order.", "The listed frequencies are harmonic, at Γ and transverse, with each degenerate set given once. Stability away from Γ wasn't calculated.", "The remaining notes are on the crystal's structure and ground state.", "In a wide-gap oxide of Ti, V, Nb, Ta, Mo or W, the gap in r²SCAN is typically 0 to 15% below the measured edge of absorption, by our tests."], "caution": "The crystal's structure or ground state is in some doubt; see the notes after the results.", "structure": {"cell": {"a": 5.66, "b": 9.209, "c": 8.948, "beta": 104.25}, "sites": [["Li", "4e", 0, 0.1694, 0.25], ["Li", "8f", 0.1243, 0.3253, 0.0598], ["Li", "8f", 0.1583, 0.1138, 0.5422], ["Nb", "4e", 0, 0.5872, 0.25], ["O", "4e", 0, 0.3852, 0.25], ["O", "8f", 0.1584, 0.3306, 0.6064], ["O", "8f", 0.1863, 0.1123, 0.0878]], "relaxed_in": "r²SCAN", "starting_structure": "a calculated one from the Alexandria database"}, "values": {"static_permittivity": 10.3, "electronic_permittivity": 3.15, "ionic_permittivity": 7.11, "refractive_index": 1.78, "principal_refractive_indices": [1.733, 1.775, 1.817], "birefringence": 0.084, "reflectance_below_the_gap": 0.078, "electronic_polarisability_Å3_per_formula_unit": 11.3, "static_permittivity_tensor": [[11.3, 0, 3.1], [0, 8.31, 0], [3.1, 0, 11.2]], "electronic_permittivity_tensor": [[3.18, 0, 0.06], [0, 3.0, 0], [0.06, 0, 3.27]], "born_charges_e": [{"site": "Li1", "mean": 1.06, "tensor": [[1.41, 0, -0.02], [0, 1.04, 0], [-0.06, 0, 0.73]]}, {"site": "Li2", "mean": 0.98, "tensor": [[0.78, -0.2, -0.11], [-0.2, 1.02, 0.04], [-0.08, -0.15, 1.13]]}, {"site": "Li3", "mean": 1.14, "tensor": [[1.2, -0.18, 0.07], [-0.15, 1.11, -0.11], [0.11, -0.07, 1.12]]}, {"site": "Nb", "mean": 4.45, "tensor": [[4.77, 0, 0.52], [0, 3.34, 0], [0.47, 0, 5.22]]}, {"site": "O1", "mean": -1.79, "tensor": [[-1.1, 0, -0.09], [0, -3.0, 0], [-0.08, 0, -1.27]]}, {"site": "O2", "mean": -1.96, "tensor": [[-2.18, 0.54, 0.68], [0.54, -1.41, -0.39], [0.64, -0.59, -2.28]]}, {"site": "O3", "mean": -2.02, "tensor": [[-2.33, 0.22, -0.84], [0.18, -1.41, 0.09], [-0.84, 0.2, -2.31]]}], "infrared_active_frequencies_cm-1": [141, 161, 200, 242, 244, 257, 262, 303, 318, 318, 332, 352, 368, 382, 387, 401, 408, 428, 430, 449, 461, 500, 509, 520, 552, 591, 614, 661, 749, 804], "permittivity_that_each_adds": [0.44, 0.0, 0.1, 0.23, 0.32, 1.06, 0.18, 0.39, 0.0, 0.28, 0.0, 0.1, 0.41, 0.59, 0.45, 0.19, 0.49, 0.02, 0.37, 0.0, 0.32, 0.03, 0.18, 0.37, 0.03, 0.05, 0.03, 0.32, 0.15, 0.01], "other_optical_frequencies_cm-1": [82, 149, 158, 173, 221, 231, 238, 265, 298, 312, 317, 331, 340, 368, 368, 386, 389, 399, 401, 424, 463, 468, 478, 484, 503, 504, 523, 531, 595, 613, 719, 784, 811], "highest_polar_longitudinal_frequency_cm-1": 845}, "ground_state": {"method": "r²SCAN", "program": "dft", "energy_above_hull_meV_per_atom": 32, "magnetic_order": "none"}, "notes_on_the_results": {"notes": ["Of the 7.11 that the ions add to the mean permittivity, 1.06 comes from the vibration at 257 cm⁻¹ (kinetic energy 36% Li, 33% O and 31% Nb) and 0.59 from that at 382 cm⁻¹ (79% Li and 21% O). The lowest vibration that adds 0.1 or more is at 141 cm⁻¹ (83% O and 17% Li), and adds 0.44. The polar vibrations' mean frequency, weighted by what each adds and taken over inverse squares, is 295 cm⁻¹.", "The lowest optical vibration's kinetic energy is 63% O and 30% Nb, and the highest one's 98% O.", "The structure's symmetry forbids piezoelectricity.", "The remaining notes are on the crystal's structure and ground state.", "Another structure of this formula, one from the Materials Project in space group C2/m, lies 22 meV per atom below the crystal."]}, "run_times": {"this_property": ["r²SCAN DFPT Γ-point phonons, permittivity and Born charges with their ground state (22 atoms, 45 k-points, further k-points of its own for the field's response): 39 s on 16 vCPUs (AMD EPYC)."]}}